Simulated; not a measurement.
{"formula": "Cr2Ta2O11", "space_group": "R-3m", "property": "relaxed structure and formation energy", "method": {"name": "r²SCAN+rVV10", "program": "dft", "known_error": "On layered crystals in our tests, it missed measured formation enthalpies by 0.08 eV per atom and volumes by 1.9% on average. Its competing phases and elements may have used one too. Put on one zero, their energies agreed within 0.13 meV per atom in nine of ten, but about one magnetic run in fifty ended in another state."}, "notes": ["The values with spin–orbit coupling rest on a further run, with no atom moved. All the others leave it out.", "The hull is built from a list of measured and predicted phases of these elements, in the same method. Most of those were relaxed by a learned potential and then loosely by DFT, which in a few left the potential's cell as it was.", "In our tests the cohesive energies of 22 transition metals missed by 0.4 eV per atom on average, and a compound carries its elements' errors in proportion.", "A label such as O1 counts that element's sites, in the structure's order.", "Our list of phases has no other structure of this formula, so none was compared.", "The gap in r²SCAN+rVV10 is typically 20 to 30% too narrow, by our tests."], "caution": "Some of these results are doubtful; see the notes after them.", "structure": {"cell": {"a": 5.527, "c": 23.794}, "sites": [["Cr", "6c", 0, 0, 0.3815], ["Ta", "6c", 0, 0, 0.1236], ["O", "6c", 0, 0, 0.3157], ["O", "9d", 0.5, 0, 0.5], ["O", "18h", 0.1645, 0.8355, 0.5957]], "relaxed_in": "r²SCAN+rVV10", "before_relaxation": {"source": "a calculated one from the Open Quantum Materials Database", "space_group": "R-3m", "cell": {"a": 5.546, "c": 23.57}, "sites": [["Cr", "6c", 0, 0, 0.3795], ["Ta", "6c", 0, 0, 0.1228], ["O", "6c", 0, 0, 0.312], ["O", "9d", 0.5, 0, 0.5], ["O", "18h", 0.1655, 0.8345, 0.5974]]}}, "values": {"formation_energy_eV_per_atom": -2.377, "energy_above_hull_meV_per_atom": 0, "cohesive_energy_eV_per_atom": 6.08, "band_gap_eV": 2.21, "gap_is_direct": true, "least_direct_gap_eV": 2.21, "density_g_per_cm3": 5.08, "volume_Å3_per_atom": 13.99, "magnetic_order": "none", "formation_energy_with_spin_orbit_eV_per_atom": -2.375, "band_gap_with_spin_orbit_eV": 2.14, "least_direct_gap_with_spin_orbit_eV": 2.14, "dimensions_of_bonding": 2, "is_polar": false, "nearest_neighbours_Å": {"Cr–O": 1.57, "Ta–O": 1.9}, "neighbours": {"Cr": "4 O (1 at 1.57 and 3 at 1.66 Å) [CrO₄ tetrahedron]", "Ta": "6 O (3 at 1.90 and 3 at 2.05 Å) [TaO₆ octahedron, angles 86 to 94°]", "O1": "1 Cr at 1.57 Å", "O2": "2 Ta at 1.90 Å (180° apart)", "O3": "1 Cr at 1.66 Å and 1 Ta at 2.05 Å (Cr–O–Ta 161°)"}, "shortest_distances_of_other_pairs_Å": {"Cr–Ta": 3.66, "Ta–Ta": 3.79, "Cr–Cr": 3.93}, "lowest_mixture_of_other_formulas": [{"formula": "Ta2O5", "space_group": "C2/c", "share_of_atoms": 0.467, "formation_energy_eV_per_atom": -3.132, "structure_is_by_analogy": true}, {"formula": "CrO2", "space_group": "P4_2/mnm", "share_of_atoms": 0.4, "formation_energy_eV_per_atom": -2.245, "structure_is_from": "the Materials Project"}, {"formula": "O2", "space_group": "C2/m", "share_of_atoms": 0.133, "formation_energy_eV_per_atom": -0.068, "structure_is_from": "the Materials Project"}], "energy_above_that_mixture_meV_per_atom": -8}, "notes_on_the_results": {"notes": ["DFT reaches this structure both by itself and after a learned potential has taken the relaxation's first steps. Its relaxation looked for no distortion of lower symmetry, except any that an order of spins or orbitals brings. A separate calculation of its harmonic phonons, in the same method, gave an imaginary mode. That may mean that the crystal would distort at 0 K. These values are for the structure as given.", "Through its 4 O, Cr shares corners with 3 Ta. Through its 6 O, Ta shares corners with 3 Cr and 3 Ta (Ta–O–Ta 180°).", "The strongest bonds, judged by their lengths, form layers, and the shortest contact between those is O–O at 3.04 Å.", "The formation energy is relative to antiferromagnetic bcc Cr, bcc Ta and O₂ molecules.", "The relaxed crystal is itself among the listed phases, one from OQMD.", "No moments survive from a start with parallel spins.", "The band gap is direct, at the zone-boundary point k = (0, 0, 1.5). Here k is in the reciprocal axes of the conventional cell."]}, "run_times": {"relaxation_and_ground_state": ["The learned potential PET-OMat, first guess at the structure, which DFT may not use (15 atoms): 10 s on 4 vCPUs (AMD EPYC).", "r²SCAN+rVV10 single point, 3 runs (15 atoms): from 7 s to 9 s (both of those: 49 k-points, spin-polarised) on 4 vCPUs (AMD EPYC), summing to 24 s.", "r²SCAN+rVV10 relaxation, 4 runs (15 atoms): from 8 s (49 k-points, 2 steps) to 20 s (49 k-points, 10 steps) on 4 vCPUs (AMD EPYC), summing to 53 s.", "r²SCAN+rVV10 relaxation (15 atoms, 196 k-points, 2 steps): 5 s on 16 vCPUs (AMD EPYC).", "r²SCAN+rVV10 single point with band energies, 2 runs (15 atoms, 49 k-points): 6 s (bands at 4 k-points) and 9 s (bands at 35 k-points) on 4 vCPUs (AMD EPYC).", "r²SCAN+rVV10+SOC single point with band energies (15 atoms, 36 k-points, bands at 9 k-points): 8 s on 16 vCPUs (AMD EPYC).", "Together these used 10 vCPU-minutes."]}}